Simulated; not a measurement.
{"formula": "InTeCl", "space_group": "P2_1/c", "property": "relaxed structure and formation energy", "method": {"name": "r²SCAN+rVV10", "program": "dft", "known_error": "On layered crystals in our tests, it missed measured formation enthalpies by 0.08 eV per atom and volumes by 1.9% on average. Its competing phases and elements may have used any of our builds. Put on one zero, their energies agreed within 0.13 meV per atom in nine of ten, but about one magnetic run in fifty ended in another state."}, "notes": ["A learned potential took the relaxation's first steps, and DFT finished it. No distortion of lower symmetry was looked for, except any that an order of spins or orbitals brings, so the crystal may be unstable against one.", "The values with spin–orbit coupling rest on a further run, with no atom moved. All the others leave it out.", "The hull is built from a list of measured and predicted phases of these elements, in the same method. Most of those were relaxed by a learned potential and then loosely by DFT, which in a few left the potential's cell as it was.", "A label such as In1 counts that element's sites, in the structure's order.", "The formation energy is relative to fcc In, trigonal Te and Cl₂ molecules.", "The gap in r²SCAN+rVV10 is typically 20 to 30% too narrow, by our tests.", "With spin–orbit coupling a gap in r²SCAN+rVV10 is usually too narrow, so it needn't be nearer the real one than the gap without."], "caution": "Some of these results are doubtful; see the notes after them.", "values": {"formation_energy_eV_per_atom": -0.882, "energy_above_hull_meV_per_atom": 1, "cohesive_energy_eV_per_atom": 3.04, "band_gap_eV": 2.13, "gap_is_direct": true, "least_direct_gap_eV": 2.13, "density_g_per_cm3": 4.98, "volume_Å3_per_atom": 30.91, "magnetic_order": "none", "formation_energy_with_spin_orbit_eV_per_atom": -0.878, "band_gap_with_spin_orbit_eV": 1.99, "least_direct_gap_with_spin_orbit_eV": 1.99, "dimensions_of_bonding": 2, "is_polar": false, "nearest_neighbours_Å": {"In–Cl": 2.41, "In–Te": 2.78}, "neighbours": {"In1": "2 Cl at 2.44 and 2.99 Å and 3 Te (1 at 2.79, 1 at 2.80 and 1 at 2.93 Å)", "In2": "1 Cl at 2.41 Å and 3 Te (1 at 2.78 and 2 at 2.84 Å) [InClTe₃ tetrahedron, angles 98 to 124°]", "Te1": "3 In (1 at 2.80 and 2 at 2.84 Å)", "Te2": "3 In (1 at 2.78, 1 at 2.79 and 1 at 2.93 Å)", "Cl1": "2 In at 2.44 and 2.99 Å (92° apart)", "Cl2": "1 In at 2.41 Å"}, "shortest_distances_of_other_pairs_Å": {"In–In": 3.72}, "lowest_mixture_of_other_formulas": [{"formula": "In2Te3", "space_group": "Cc", "share_of_atoms": 0.556, "formation_energy_eV_per_atom": -0.42, "structure_is_from": "our own calculations"}, {"formula": "InCl3", "space_group": "C2/m", "share_of_atoms": 0.444, "formation_energy_eV_per_atom": -1.461, "structure_is_by_analogy": true}], "energy_above_that_mixture_meV_per_atom": 1}, "structure": {"cell": {"a": 7.413, "b": 14.213, "c": 7.059, "beta": 93.99}, "sites": [["In", "4e", 0.1777, 0.1889, 0.3678], ["In", "4e", 0.2066, 0.0246, 0.8727], ["Te", "4e", 0.1599, -0.0017, 0.2658], ["Te", "4e", 0.3988, 0.1725, 0.7264], ["Cl", "4e", 0.0662, 0.7341, 0.475], ["Cl", "4e", 0.3896, 0.6025, 0.2665]], "relaxed_in": "r²SCAN+rVV10", "before_relaxation": {"source": "a calculated one from the Materials Project", "space_group": "P2_1/c", "cell": {"a": 7.622, "b": 14.293, "c": 7.203, "beta": 93.09}, "sites": [["In", "4e", 0.1791, 0.1895, 0.3704], ["In", "4e", 0.2038, 0.0235, 0.8704], ["Te", "4e", 0.1542, 0.0013, 0.2582], ["Te", "4e", 0.3889, 0.1719, 0.7204], ["Cl", "4e", 0.0632, 0.7345, 0.4851], ["Cl", "4e", 0.3914, 0.6013, 0.2769]]}}, "notes_on_the_results": {"notes": ["Through its 3 Te and 2 Cl, In1 shares edges with 2 In, and corners with 4 In (In–Te–In 94 to 103°). Through its 3 Te and 1 Cl, In2 shares an edge with 1 In, and corners with 4 In (In–Te–In 94 to 103°).", "The strongest bonds, judged by their lengths, form layers, and the shortest contact between those is Te–Cl at 3.56 Å.", "Another structure of this formula, one built by analogy with a form of GaTeCl, in space group Pnnm, lies 4 meV per atom above the crystal, which counts as a tie, and its volume is about 3% larger.", "No moments survive from a start with parallel spins.", "The band gap is direct, at Γ.", "Its band edges weren't searched for again with spin–orbit coupling, so its gap with that may be too wide."]}, "run_times": {"relaxation_and_ground_state": ["r²SCAN+rVV10 single point, 2 runs (24 atoms): 30 s (8 k-points) and 44 s (18 k-points, spin-polarised) on 4 vCPUs.", "r²SCAN+rVV10 relaxation (24 atoms, 18 k-points, 10 steps): 74 s on 4 vCPUs (AMD EPYC 9R45).", "r²SCAN+rVV10 relaxation (24 atoms, 60 k-points, 2 steps): 3 s on one H100 GPU.", "r²SCAN+rVV10 single point with band energies, 2 runs (24 atoms, 18 k-points): 25 s (bands at 10 k-points) and 2.0 min (bands at 46 k-points) on 4 vCPUs.", "r²SCAN+rVV10 single point with band energies (24 atoms, 18 k-points, bands at 31 k-points): 3 s on one H100 GPU.", "r²SCAN+rVV10+SOC single point with band energies (24 atoms, 8 k-points, bands at 11 k-points): 84 s on 4 vCPUs (AMD EPYC).", "Together these used 25 vCPU-minutes and 6 s of an H100."]}}